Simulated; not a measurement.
{"formula": "Rh2PtZn", "space_group": "I-4m2", "property": "relaxed structure and formation energy", "method": {"name": "r²SCAN", "program": "dft", "known_error": "On alloys and other crystals with few anions or none in our tests, it missed measured formation enthalpies by 0.05 eV per atom and volumes by 1.5% on average. Its competing phases and elements may have used any of our builds. Put on one zero, their energies agreed within 0.13 meV per atom in nine of ten, but about one magnetic run in fifty ended in another state."}, "notes": ["A learned potential took the relaxation's first steps, and DFT finished it. No distortion of lower symmetry was looked for, except any that an order of spins or orbitals brings, so the crystal may be unstable against one.", "The values with spin–orbit coupling rest on a further run, with no atom moved. All the others leave it out.", "The hull is built from a list of measured and predicted phases of these elements, in the same method. Most of those were relaxed by a learned potential and then loosely by DFT, which in a few left the potential's cell as it was.", "In our tests the cohesive energies of 22 transition metals missed by 0.4 eV per atom on average, and a compound carries its elements' errors in proportion.", "The states at the Fermi level are averaged over about 0.1 eV.", "A label such as Rh1 counts that element's sites, in the structure's order.", "The formation energy is relative to fcc Rh, fcc Pt and hcp Zn.", "Our list of phases has no other structure of this formula, so none was compared."], "structure": {"cell": {"a": 3.843, "c": 7.583}, "sites": [["Rh", "2a", 0, 0, 0], ["Rh", "2c", 0, 0.5, 0.25], ["Pt", "2b", 0, 0, 0.5], ["Zn", "2d", 0, 0.5, 0.75]], "relaxed_in": "r²SCAN", "before_relaxation": {"source": "a calculated one from the Alexandria database", "space_group": "I-4m2", "cell": {"a": 3.875, "c": 7.695}, "sites": [["Rh", "2a", 0, 0, 0], ["Rh", "2c", 0, 0.5, 0.25], ["Pt", "2b", 0, 0, 0.5], ["Zn", "2d", 0, 0.5, 0.75]]}}, "values": {"formation_energy_eV_per_atom": -0.266, "energy_above_hull_meV_per_atom": 50, "cohesive_energy_eV_per_atom": 4.77, "band_gap_eV": 0.0, "states_at_fermi_level_per_eV_per_atom": 0.79, "unenhanced_sommerfeld_coefficient_mJ_per_K2_per_mol_of_atoms": 1.85, "density_g_per_cm3": 13.83, "volume_Å3_per_atom": 14.0, "magnetic_order": "none", "formation_energy_with_spin_orbit_eV_per_atom": -0.261, "band_gap_with_spin_orbit_eV": 0.0, "states_at_fermi_level_with_spin_orbit_per_eV_per_atom": 0.73, "dimensions_of_bonding": 3, "is_polar": false, "nearest_neighbours_Å": {"Rh–Pt": 2.7, "Rh–Rh": 2.7, "Rh–Zn": 2.7}, "neighbours": {"Rh1": "4 Rh at 2.70 Å, 4 Zn at 2.70 Å and 4 Pt at 2.72 Å [cuboctahedron]", "Rh2": "4 Rh at 2.70 Å, 4 Pt at 2.70 Å and 4 Zn at 2.72 Å [cuboctahedron]", "Pt": "8 Rh (4 at 2.70 and 4 at 2.72 Å) and 4 Zn at 2.70 Å [cuboctahedron]", "Zn": "8 Rh (4 at 2.70 and 4 at 2.72 Å) and 4 Pt at 2.70 Å [cuboctahedron]"}, "shortest_distances_of_other_pairs_Å": {"Pt–Pt": 3.84, "Zn–Zn": 3.84}, "lowest_mixture_of_other_formulas": [{"formula": "PtZn", "space_group": "P4/mmm", "share_of_atoms": 0.5, "formation_energy_eV_per_atom": -0.632, "structure_is_from": "the Materials Project"}, {"formula": "Rh", "share_of_atoms": 0.5}], "energy_above_that_mixture_meV_per_atom": 50}, "notes_on_the_results": {"notes": ["No lower state came from starting with parallel or opposed spins. The first, coarse run had moments, which died in the relaxation."]}, "run_times": {"relaxation_and_ground_state": ["The learned potential PET-MAD, first guess at the structure, which DFT may not use (4 atoms): 13 s on 4 vCPUs (AMD EPYC).", "r²SCAN single point, 15 runs: from 8 s (4 atoms, 600 k-points, light settings) to 34 s (8 atoms, 300 k-points, spin-polarised, light settings) on 4 vCPUs (AMD EPYC), summing to 4.3 min.", "r²SCAN relaxation, 2 runs (4 atoms, 800 k-points, spin-polarised, 4 steps): 20 to 22 s each on 4 vCPUs (AMD EPYC).", "r²SCAN relaxation (4 atoms, 3,888 k-points, 4 steps): 11 s on 16 vCPUs (AMD EPYC).", "r²SCAN single point with band energies (4 atoms, 800 k-points, bands at 301 k-points): 18 s on 4 vCPUs (AMD EPYC).", "r²SCAN single point with density of states (4 atoms, 15×15×15 k-mesh): 25 s on 4 vCPUs (AMD EPYC).", "r²SCAN+SOC single point with density of states (4 atoms, 15×15×15 k-mesh): 21 s on 16 vCPUs (AMD EPYC).", "Together these used 32 vCPU-minutes."]}}